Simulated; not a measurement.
{"formula": "SnSe", "space_group": "Pnma", "property": "spin–orbit splittings at the band edges", "method": {"name": "r²SCAN with spin–orbit coupling", "program": "dft", "known_error": "In our tests on 11 semiconductors with no atom heavier than tellurium, r²SCAN's split-off energies were typically 5% under the measured ones (in Carrier and Wei, arXiv:cond-mat/0403409), while its gaps are usually too narrow, and its spin splittings have had only one test against measurement (Sakano et al., arXiv:1205.3005)."}, "notes": ["The bands, and so the gap, were made self-consistent with spin–orbit coupling, with no atom moved.", "The crystal has an inversion, which with time reversal keeps every level twofold, so no band's spins are split.", "Coordinates of k are in the reciprocal axes of the conventional cell."], "caution": "The crystal's structure or ground state is in some doubt; see the notes after the results.", "values": {"r²SCAN_gap_without_the_coupling_eV": 0.9, "r²SCAN_gap_with_the_coupling_eV": 0.86, "valence_top_at": "near k = (0, 0, 0.32)", "conduction_bottom_at": "near k = (0, 0.33, 0)", "valence_spin_splitting_meV": 0, "valence_spin_splitting_coefficient_α_eV_Å": 0, "conduction_spin_splitting_meV": 0, "conduction_spin_splitting_coefficient_α_eV_Å": 0}, "measured": ["Measured: band gap 0.96 eV (orthorhombic alpha-SnSe, single crystal, 300 K).", "Measured: band gap 0.9 eV (Pnma, indirect).", "Measured: band gap 0.99 eV (orthorhombic (GeS-type, Pnma), single crystal, 20 K, x-polarised optical absorption)."], "structure": {"cell": {"a": 11.528, "b": 4.121, "c": 4.577}, "sites": [["Sn", "4c", 0.1179, 0.25, 0.1162], ["Se", "4c", 0.3536, 0.25, 0.0145]], "relaxed_in": "r²SCAN+rVV10", "starting_structure": "a calculated one from the Open Quantum Materials Database"}, "ground_state": {"method": "r²SCAN+rVV10", "program": "dft", "energy_above_hull_meV_per_atom": 0, "magnetic_order": "none"}, "notes_on_the_results": {"notes": ["Without the coupling, neither edge is a threefold level that lies clear of the other bands, so no split-off energy is given.", "The remaining notes are on the crystal's structure and ground state.", "The crystal's relaxation began in space group Pmc2_1 with 8 atoms in the primitive cell, and ended within 0.03 Å of the higher symmetry of space group Pnma.", "At its size, the gap in r²SCAN+rVV10 is typically 20 to 40% too narrow, by our tests, and can be under half the real one."]}, "run_times": {"this_property": ["r²SCAN single point, 2 runs (8 atoms): 8 s (48 k-points) and 13 s (192 k-points) on 4 vCPUs (AMD EPYC).", "r²SCAN single point with band energies, 3 runs (8 atoms, 48 k-points): from 11 s (bands at 27 k-points) to 17 s (bands at 50 k-points) on 4 vCPUs (AMD EPYC), summing to 45 s.", "r²SCAN+SOC single point with band energies (8 atoms, 48 k-points, with a search for the band edges over many further k-points): 15 s on 16 vCPUs (AMD EPYC).", "Together these used 8.4 vCPU-minutes."]}}